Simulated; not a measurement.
{"formula": "KPbCuBr5", "space_group": "C2/c", "property": "electric field gradients and quadrupole couplings", "method": {"name": "r²SCAN+U+rVV10 (U = 3 eV on Cu)", "program": "dft", "known_error": "In our tests on 74 crystals, none a known magnet or with a U, 83 quadrupole couplings lay typically 10% from the measured ones, but small ones can be far off, and in four salts with nearly degenerate d orbitals Fe's Mössbauer splittings were mostly 1.6 to 3 times too large."}, "notes": ["The gradients are for atoms at rest. Vzz is the tensor's principal value of largest size. A coupling is the size of eQVzz/h, for the isotope's tabulated quadrupole moment Q (Stone, IAEA, INDC(NDS)-0833, 2021). A site's number counts its element's sites in the structure's order.", "Spin–orbit coupling is left out, which can move the gradients at and beside Pb. In our tests it moved some heavy elements' by next to nothing, and Bi's in Bi₂Se₃ by over half.", "We haven't compared a gradient at Pb with measurement, so the known error doesn't cover it.", "The gradients are those of the magnetic state, whose order, uneven filling of the orbitals or slight distortion can give a site a gradient or an asymmetry that the structure's symmetry forbids. Where it makes a site's atoms differ, the largest is given. An NQR line leaves out the hyperfine field of that order, which would split it.", "The remaining notes are on the crystal's structure and ground state.", "In our tests on five chlorides and bromides, the gap in r²SCAN with a U was up to 1.5 eV too narrow.", "r²SCAN+U+rVV10 can choose the wrong magnetic order, or give one to a crystal that really has none.", "Where Cu is beyond divalent, the gap and the moments can be false: r²SCAN with a U gave both to LaCuO₃, whose films are paramagnetic metals (Wang et al., arXiv:2504.07369, 2025)."], "caution": "The crystal's structure or ground state is in some doubt; see the notes after the results.", "structure": {"cell": {"a": 8.818, "b": 13.031, "c": 10.365, "beta": 113.69}, "sites": [["K", "4e", 0, 0.3468, 0.25], ["Pb", "4a", 0, 0, 0], ["Cu", "4e", 0, 0.6758, 0.25], ["Br", "4e", 0, 0.1018, 0.25], ["Br", "8f", 0.1011, 0.2142, 0.6171], ["Br", "8f", 0.1478, 0.4413, 0.9369]], "relaxed_in": "r²SCAN+U+rVV10 (U = 3 eV on Cu)", "starting_structure": "a calculated one from the Alexandria database"}, "values": {"sites": {"K": {"Vzz_1e21_V_per_m2": 1.67, "asymmetry": 0.71, "isotope": "39K", "quadrupole_coupling_size_MHz": 2.43, "highest_NQR_line_MHz": 1.31}, "Pb": {"Vzz_1e21_V_per_m2": -13.2, "asymmetry": 0.48}, "Cu": {"Vzz_1e21_V_per_m2": -13.2, "asymmetry": 0.04, "Vzz_axis": "at 64° to its shortest bond (to Br)", "isotope": "63Cu", "quadrupole_coupling_size_MHz": 70.1, "highest_NQR_line_MHz": 35.0}, "Br1": {"Vzz_1e21_V_per_m2": 15.5, "asymmetry": 0.76, "isotope": "79Br", "quadrupole_coupling_size_MHz": 115, "highest_NQR_line_MHz": 63.1}, "Br2": {"Vzz_1e21_V_per_m2": 24.6, "asymmetry": 0.44, "isotope": "79Br", "quadrupole_coupling_size_MHz": 184, "highest_NQR_line_MHz": 94.7}, "Br3": {"Vzz_1e21_V_per_m2": 27.9, "asymmetry": 0.37, "isotope": "79Br", "quadrupole_coupling_size_MHz": 208, "highest_NQR_line_MHz": 106}}}, "ground_state": {"method": "r²SCAN+U+rVV10", "program": "dft", "energy_above_hull_meV_per_atom": 86, "magnetic_order": "antiferromagnetic"}, "notes_on_the_results": {"notes": ["By Löwdin's projections, Cu's d orbitals hold 9.53 electrons, and dxy + dx²−y² − (dxz + dyz)/2 − dz² is −0.43, with z along the axis of Vzz. These counts move charge from anions to cations, so they compare only between sites with like neighbours, and to about 0.03 electron. A positive imbalance makes Vzz more positive, but uneven p orbitals, which aren't counted, often outweigh it.", "The remaining notes are on the crystal's structure and ground state.", "The electrons with a U may settle in several states, and this is the lowest that a search found in this cell."]}, "run_times": {"this_property": ["r²SCAN+U+rVV10 single point with electric field gradients (16 atoms, 84 k-points, spin-polarised): 1.8 min on 16 vCPUs (Intel Xeon).", "r²SCAN+U+rVV10 single point (16 atoms, 84 k-points, spin-polarised): 5.0 min on 16 vCPUs (Intel Xeon).", "Together these used 1.8 vCPU-hours."]}}